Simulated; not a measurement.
{"material": "amorphous SiO₂/largely crystalline HfO₂ with an oxide layer of Te, at 10.9×10¹⁴ cations/cm²", "family": "thinner and thicker dipole layers between amorphous silica and largely crystalline hafnia", "design": {"dopant": "Te", "codopant": null, "share": 50, "cations": 12}, "added_cations_1e14_per_cm2": {"Te": 10.88}, "method": "Learned potentials made this structure. NEP89 quenched the two films, and PET-MAD relaxed them, and then, with every mass set to 25 u, melted the middle of the stack at 5000 K, held it at 3200 K for 4.5 ps, cooled it to 1400 K in 9 ps and then to 100 K, and relaxed it. r²SCAN at 500 eV (PAW, Γ point, dipole correction) then relaxed it for up to 12 steps, towards 0.12 eV/Å. Atoms tagged 0 stayed where the potentials put them, and those tagged 2 moved as one body. The undoped stacks' and crystalline oxides' values were calculated beforehand in the DFT code, with the same PAW files. A threshold shift is the vacuum step of a blank, which is the same stack with a layer of HfO₂, less this stack's. The blank's layer has as many cations as this one. What HSE06 adds to the blank is taken from a blank with eight. No cell was tested for whether bonds still join the silica to the hafnia.", "check_against_measurements": "At this dose the method failed its check. With La, Al and Y, mean shifts from the blank were 0.37 V off, where predicting no shift gives 0.29, though the three came out in the measured order. From the stack with no layer, which wasn't the check's zero, they were 0.20 V off. The measured values were interpolated or scaled from other doses, and the other elements and quantities are unchecked at this one. No measured shift was compared for Te.", "limits": "There is no silicon channel, gate metal or fixed charge, and the layer was put at the interface by hand. The potentials have no explicit long-range electrostatics. PET-MAD's energies favour large dipoles more than r²SCAN's do, so it probably exaggerates differences between layers. The slab's free faces can set its gap. The melt's height is fixed by an assumed volume for each oxide, which the added thickness mostly repeats.", "note": "This is one small glass. Its step scatters from glass to glass by 0.6 to 1.2 V, depending on the layer, so only the mean of many is a prediction. A state's shares are as the DFT code divides it among the atoms, and another division would give other shares.", "zero_of_the_shifts": "The blank only adds HfO₂ to HfO₂, which should shift nothing, yet its vacuum step lies 0.41 ± 0.05 V from that of the stack with no layer, for an unknown cause. So the zero of these shifts is unsure by about that much, and those from the blank were mostly more negative than the measured ones.", "threshold_shift_of_all_cells_V": {"mean": -0.941, "standard_error": 0.08, "cells": 128, "mean_from_the_stack_with_no_layer": -0.531}, "r2SCAN": {"vacuum_step_hafnia_less_silica_eV": 0.485, "slab_gap_eV": 2.493, "highest_filled_state_shares": {"O": 0.95, "Si": 0.0, "Hf": 0.05, "Te": 0.0}, "lowest_empty_state_shares": {"O": 0.46, "Si": 0.01, "Hf": 0.0, "Te": 0.52}, "threshold_shift_V": -2.358, "largest_force_left_eV_per_angstrom": 0.151, "dopants": {"Te": {"effective_coordination_number": 3.3, "oxygen_bond_angstrom": 1.924, "share_of_its_oxygens_on_Si": 0.07, "share_of_its_oxygens_on_Hf": 0.5}}, "Si_O_Si_bridges": 47, "oxygens_on_one_Si": 2, "O_O_bonds": 0}, "structure_from_the_learned_potentials": {"cell_angstrom": [10.5, 10.5, 32.0], "elements": "O O O O Si O O Si O Si O Si O O O O O Si Si O O Si Si Si O Si O O O Si O O O Si Si O O O Si O Si O O Si O Si O O Si O O O O O Si O O O O O O Si O Si Si O O O Si O O Si O O Hf O O O O O Hf O Hf Hf O O O Hf Hf O Hf Hf O O Hf Hf O O O O O O O O O Hf O O Hf Hf O O O O O O O Hf O O O Hf Hf Hf O Hf Hf O O O Hf O O O Hf O O O Hf O Hf O Hf O O Te O O O Te O Te Te Te O O Te O O O O O O Te Te O Te Te O O O O Te O Te O O O O O", "tags": "111010101100111010101010011111110101000001110000000000011001110011110001112212122212112122222111111122121221212212112121112111222212211221112122111111111111111111111111111111111111", "positions_angstrom": [[2.281, 5.825, 11.606], [7.752, 8.299, 9.887], [9.899, 2.086, 12.304], [5.884, 2.443, 5.664], [0.843, 1.668, 11.686], [0.564, 1.267, 5.579], [7.185, 2.006, 12.096], [8.22, 1.629, 8.464], [8.715, 6.003, 9.53], [3.539, 5.386, 10.646], [4.979, 0.571, 7.429], [3.121, 4.092, 7.846], [4.424, 5.104, 16.47], [0.489, 9.413, 9.832], [0.806, 8.03, 12.082], [8.508, 2.124, 5.424], [9.179, 9.69, 11.683], [9.2, 8.319, 6.041], [1.408, 8.28, 9.138], [8.0, 7.351, 5.435], [5.718, 1.071, 9.923], [5.835, 0.018, 8.682], [7.77, 8.924, 11.404], [1.862, 1.843, 8.941], [3.276, 1.653, 5.795], [4.301, 7.83, 9.225], [8.552, 1.507, 10.017], [3.076, 5.009, 9.164], [10.023, 5.804, 11.792], [0.863, 6.586, 11.326], [8.775, 3.808, 10.778], [0.857, 6.863, 9.728], [7.012, 6.582, 7.712], [8.663, 5.367, 11.001], [3.934, 6.487, 6.334], [2.916, 8.519, 9.69], [9.583, 1.3, 7.661], [5.411, 6.386, 5.639], [4.66, 1.943, 6.614], [0.157, 7.94, 5.392], [6.974, 6.236, 6.111], [1.089, 0.124, 12.112], [3.193, 1.914, 9.898], [8.589, 2.352, 11.368], [1.915, 0.639, 7.849], [9.534, 1.0, 6.057], [1.792, 3.168, 7.978], [2.84, 7.321, 5.474], [8.152, 7.243, 8.672], [7.395, 0.229, 8.276], [2.162, 9.77, 5.588], [4.149, 7.168, 7.775], [7.429, 4.682, 5.792], [3.195, 5.057, 6.559], [1.643, 8.293, 5.971], [4.622, 1.505, 12.142], [4.576, 6.662, 10.395], [9.048, 9.944, 5.79], [7.467, 2.858, 7.706], [7.174, 5.405, 11.724], [4.14, 4.014, 11.282], [6.043, 0.996, 11.502], [4.41, 3.12, 7.703], [1.981, 0.748, 6.204], [3.562, 2.488, 11.378], [0.7, 1.816, 10.068], [5.381, 9.026, 9.106], [2.136, 2.507, 12.206], [7.337, 3.072, 6.098], [9.196, 7.953, 7.644], [1.437, 8.235, 7.568], [0.251, 9.418, 11.439], [7.536, 8.894, 22.888], [0.536, 8.951, 22.838], [2.265, 0.526, 26.18], [0.513, 6.925, 26.604], [3.925, 8.92, 15.536], [2.268, 9.773, 24.596], [1.845, 0.942, 21.495], [5.766, 9.78, 24.593], [9.264, 0.527, 26.178], [5.766, 7.253, 24.793], [9.269, 9.25, 21.838], [5.765, 0.53, 26.177], [9.307, 1.004, 21.597], [3.982, 0.452, 22.725], [5.765, 2.003, 24.787], [7.686, 2.217, 21.278], [7.516, 8.367, 25.076], [7.516, 4.484, 26.55], [5.765, 5.779, 26.181], [0.517, 3.112, 25.078], [4.016, 4.484, 26.553], [0.782, 3.291, 22.967], [5.871, 4.711, 22.583], [0.358, 2.396, 21.22], [5.145, 4.856, 13.737], [4.049, 3.34, 22.945], [0.93, 5.696, 17.934], [0.08, 2.622, 19.244], [0.515, 4.482, 26.55], [9.266, 7.248, 24.784], [4.603, 9.539, 18.327], [7.518, 6.927, 26.603], [7.384, 5.875, 22.433], [7.516, 3.117, 25.076], [2.265, 7.245, 24.79], [9.197, 5.336, 16.433], [4.014, 8.365, 25.08], [9.354, 5.575, 22.06], [7.516, 9.734, 26.551], [0.514, 9.732, 26.547], [6.268, 0.741, 21.534], [2.265, 1.995, 24.789], [7.762, 4.791, 18.754], [3.984, 8.392, 22.842], [4.013, 6.925, 26.608], [4.165, 7.275, 20.826], [9.266, 1.998, 24.789], [2.366, 6.252, 20.433], [5.573, 8.777, 20.721], [2.243, 4.795, 22.466], [4.015, 3.116, 25.078], [9.952, 4.162, 18.175], [0.076, 0.842, 15.429], [2.343, 9.698, 22.422], [2.265, 5.776, 26.182], [5.765, 4.531, 24.595], [4.015, 1.675, 26.604], [4.017, 9.734, 26.553], [3.645, 1.989, 21.475], [7.514, 1.677, 26.602], [9.263, 9.776, 24.593], [0.631, 3.462, 16.44], [5.689, 9.665, 22.546], [9.266, 4.525, 24.592], [0.515, 1.674, 26.608], [4.152, 5.833, 22.237], [6.098, 10.487, 19.496], [2.294, 3.424, 20.928], [9.265, 5.778, 26.176], [9.132, 3.631, 21.355], [0.516, 8.362, 25.075], [2.268, 4.524, 24.597], [9.931, 9.383, 17.335], [6.489, 9.629, 15.974], [7.166, 1.745, 19.382], [8.007, 0.028, 15.236], [8.003, 7.876, 16.198], [0.784, 6.804, 19.478], [5.421, 0.751, 15.576], [7.526, 6.069, 16.298], [6.322, 6.431, 13.076], [3.656, 4.529, 14.922], [6.542, 9.962, 11.739], [7.611, 5.822, 14.338], [9.324, 0.094, 18.858], [9.368, 7.411, 21.241], [7.038, 10.153, 17.666], [2.877, 0.792, 16.957], [5.87, 3.63, 20.768], [2.864, 8.939, 20.53], [0.065, 9.752, 19.98], [5.942, 4.363, 18.972], [3.53, 0.676, 15.231], [4.228, 1.084, 19.745], [9.81, 9.543, 15.434], [2.918, 10.193, 18.818], [5.295, 6.053, 19.584], [10.212, 5.315, 20.052], [3.765, 2.64, 14.952], [0.702, 5.954, 22.69], [2.548, 7.79, 16.133], [2.308, 8.305, 17.926], [9.736, 2.643, 15.51], [7.72, 7.788, 12.536], [8.031, 9.643, 19.952], [1.288, 8.919, 15.322], [7.111, 3.11, 22.988], [8.744, 2.631, 17.079]]}, "structure_after_r2SCAN": {"cell_angstrom": [10.5, 10.5, 32.0], "elements": "O O O O Si O O Si O Si O Si O O O O O Si Si O O Si Si Si O Si O O O Si O O O Si Si O O O Si O Si O O Si O Si O O Si O O O O O Si O O O O O O Si O Si Si O O O Si O O Si O O Hf O O O O O Hf O Hf Hf O O O Hf Hf O Hf Hf O O Hf Hf O O O O O O O O O Hf O O Hf Hf O O O O O O O Hf O O O Hf Hf Hf O Hf Hf O O O Hf O O O Hf O O O Hf O Hf O Hf O O Te O O O Te O Te Te Te O O Te O O O O O O Te Te O Te Te O O O O Te O Te O O O O O", "tags": "111010101100111010101010011111110101000001110000000000011001110011110001112212122212112122222111111122121221212212112121112111222212211221112122111111111111111111111111111111111111", "positions_angstrom": [[2.336, 5.88, 11.601], [7.754, 8.35, 9.835], [9.899, 2.147, 12.29], [5.884, 2.443, 5.664], [0.836, 1.713, 11.68], [0.564, 1.267, 5.579], [7.176, 1.964, 12.108], [8.22, 1.629, 8.464], [8.688, 6.042, 9.597], [3.586, 5.388, 10.656], [4.979, 0.571, 7.429], [3.121, 4.092, 7.846], [5.322, 5.403, 16.419], [0.548, 9.447, 9.797], [0.773, 8.068, 12.042], [8.508, 2.124, 5.424], [9.207, 9.844, 11.537], [9.2, 8.319, 6.041], [1.435, 8.277, 9.14], [8.0, 7.351, 5.435], [5.717, 1.056, 9.926], [5.835, 0.018, 8.682], [7.843, 8.987, 11.346], [1.862, 1.843, 8.941], [3.276, 1.653, 5.795], [4.326, 7.815, 9.232], [8.544, 1.59, 10.008], [3.096, 4.994, 9.175], [10.103, 5.755, 11.792], [0.898, 6.604, 11.327], [8.638, 3.866, 10.846], [0.865, 6.87, 9.721], [7.012, 6.582, 7.712], [8.665, 5.427, 11.09], [3.934, 6.487, 6.334], [2.941, 8.5, 9.695], [9.583, 1.3, 7.661], [5.411, 6.386, 5.639], [4.66, 1.943, 6.614], [0.157, 7.94, 5.392], [6.974, 6.236, 6.111], [1.104, 0.167, 12.094], [3.191, 1.915, 9.898], [8.561, 2.388, 11.392], [1.915, 0.639, 7.849], [9.534, 1.0, 6.057], [1.792, 3.168, 7.978], [2.84, 7.321, 5.474], [8.152, 7.243, 8.672], [7.395, 0.229, 8.276], [2.162, 9.77, 5.588], [4.149, 7.168, 7.775], [7.429, 4.682, 5.792], [3.195, 5.057, 6.559], [1.643, 8.293, 5.971], [4.609, 1.482, 12.133], [4.63, 6.648, 10.372], [9.048, 9.944, 5.79], [7.467, 2.858, 7.706], [7.254, 5.558, 11.927], [4.166, 4.006, 11.284], [6.035, 0.97, 11.509], [4.41, 3.12, 7.703], [1.981, 0.748, 6.204], [3.562, 2.495, 11.384], [0.694, 1.841, 10.056], [5.386, 9.023, 9.078], [2.132, 2.55, 12.191], [7.337, 3.072, 6.098], [9.196, 7.953, 7.644], [1.437, 8.235, 7.568], [0.27, 9.473, 11.398], [8.349, 9.608, 23.033], [1.335, 9.672, 22.975], [3.073, 1.233, 26.345], [1.321, 7.632, 26.769], [4.287, 9.522, 15.657], [3.077, 10.48, 24.76], [2.654, 1.635, 21.632], [6.574, 10.487, 24.757], [10.072, 1.234, 26.343], [6.574, 7.96, 24.958], [10.08, 9.96, 22.003], [6.573, 1.237, 26.341], [10.111, 1.681, 21.706], [4.801, 1.165, 22.865], [6.573, 2.71, 24.951], [8.489, 2.91, 21.45], [8.324, 9.074, 25.241], [8.324, 5.191, 26.714], [6.573, 6.486, 26.346], [1.325, 3.819, 25.243], [4.825, 5.19, 26.717], [1.605, 3.969, 23.121], [6.664, 5.407, 22.756], [1.172, 3.103, 21.36], [5.294, 5.182, 13.61], [4.841, 4.047, 23.11], [1.63, 6.488, 18.032], [0.859, 3.363, 19.383], [1.323, 5.189, 26.714], [10.074, 7.955, 24.948], [5.325, 10.19, 18.474], [8.326, 7.634, 26.768], [8.18, 6.555, 22.57], [8.324, 3.824, 25.24], [3.073, 7.952, 24.955], [9.883, 5.952, 16.476], [4.822, 9.072, 25.245], [10.15, 6.271, 22.2], [8.324, 10.441, 26.716], [1.322, 10.439, 26.711], [7.084, 1.421, 21.677], [3.074, 2.702, 24.953], [8.58, 5.418, 19.002], [4.787, 9.098, 22.996], [4.821, 7.632, 26.773], [4.966, 7.954, 20.952], [10.075, 2.705, 24.953], [3.18, 6.98, 20.469], [6.351, 9.486, 20.857], [3.051, 5.475, 22.652], [4.823, 3.823, 25.242], [10.688, 4.87, 18.339], [0.675, 1.373, 15.736], [3.158, 10.421, 22.605], [3.073, 6.483, 26.346], [6.573, 5.238, 24.759], [4.823, 2.382, 26.769], [4.825, 10.441, 26.718], [4.464, 2.706, 21.626], [8.322, 2.384, 26.766], [10.071, 10.483, 24.758], [1.406, 4.097, 16.612], [6.496, 10.352, 22.702], [10.074, 5.232, 24.757], [1.323, 2.38, 26.772], [4.949, 6.538, 22.367], [6.846, 11.222, 19.64], [3.1, 4.132, 21.085], [10.073, 6.485, 26.34], [9.95, 4.312, 21.539], [1.324, 9.069, 25.24], [3.076, 5.231, 24.762], [10.261, 9.868, 17.433], [6.997, 10.345, 16.182], [7.911, 2.514, 19.551], [8.506, 0.565, 15.278], [8.686, 8.421, 15.798], [1.548, 7.536, 19.639], [5.888, 1.27, 15.458], [8.232, 6.705, 16.357], [6.597, 6.673, 13.308], [4.108, 4.98, 15.141], [6.552, 9.934, 11.726], [7.908, 6.023, 14.534], [10.099, 0.74, 18.93], [10.151, 8.119, 21.4], [7.623, 11.153, 17.718], [3.536, 1.409, 17.102], [6.584, 4.296, 20.946], [3.655, 9.65, 20.693], [0.829, 10.417, 20.049], [6.758, 4.998, 19.152], [3.949, 1.147, 15.339], [4.988, 1.764, 19.881], [10.305, 10.084, 15.537], [3.655, 10.849, 19.018], [6.122, 6.708, 19.727], [11.015, 6.015, 20.192], [4.02, 3.108, 14.913], [1.515, 6.646, 22.796], [3.109, 8.248, 16.413], [2.944, 9.003, 18.125], [10.532, 3.247, 15.695], [8.006, 7.862, 12.465], [8.784, 10.355, 19.986], [1.592, 8.932, 15.587], [7.902, 3.805, 23.14], [9.492, 3.328, 17.214]]}, "run_times": ["melt and quench of 2 cells with the learned potential PET-MAD, 64 runs (180 atoms): 2,871 to 10,060 s each on 4 vCPUs (AMD EPYC, Intel Xeon).", "r²SCAN relaxation, 128 runs (180 atoms): 181 to 1,734 s each on 16 vCPUs (AMD EPYC, Intel Xeon).", "HSE06 single point, 4 runs (180 atoms): 1,315 to 2,470 s each on 16 vCPUs (Intel Xeon)."]}